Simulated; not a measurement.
{"formula": "La2Ni4AlP3", "space_group": "P-4m2", "property": "relaxed structure and formation energy", "method": {"name": "r²SCAN", "program": "dft", "known_error": "On compounds other than oxides and halides in our tests, it missed measured formation enthalpies by 0.06 eV per atom and volumes by 1.6% on average. Its competing phases and elements may have used any of our builds. Put on one zero, their energies agreed within 0.13 meV per atom in nine of ten, but about one magnetic run in fifty ended in another state."}, "notes": ["A learned potential took the relaxation's first steps, and DFT finished it. No distortion of lower symmetry was looked for, except any that an order of spins or orbitals brings, so the crystal may be unstable against one.", "The hull is built from a list of measured and predicted phases of these elements, in the same method. Most of those were relaxed by a learned potential and then loosely by DFT, which in a few left the potential's cell as it was.", "In our tests the cohesive energies of 22 transition metals missed by 0.4 eV per atom on average, and a compound carries its elements' errors in proportion.", "The states at the Fermi level are averaged over about 0.1 eV.", "A label such as Ni1 counts that element's sites, in the structure's order.", "Our list of phases has no other structure of this formula, so none was compared."], "values": {"formation_energy_eV_per_atom": -0.98, "energy_above_hull_meV_per_atom": 101, "cohesive_energy_eV_per_atom": 5.0, "band_gap_eV": 0.0, "states_at_fermi_level_per_eV_per_atom": 0.46, "unenhanced_sommerfeld_coefficient_mJ_per_K2_per_mol_of_atoms": 1.09, "density_g_per_cm3": 6.72, "volume_Å3_per_atom": 15.63, "magnetic_order": "none", "dimensions_of_bonding": 3, "is_polar": false, "nearest_neighbours_Å": {"Ni–P": 2.35, "Ni–Al": 2.37, "La–P": 3.06}, "neighbours": {"La": "7 P (4 at 3.06, 2 at 3.20 and 1 at 3.55 Å), 8 Ni (4 at 3.08 and 4 at 3.10 Å), 2 Al at 3.20 Å and 4 La at 4.02 Å [1 more Ni at 3.75 Å]", "Ni1 and Ni2": "4 P at 2.35 Å, 4 Ni at 2.84 Å and 4 La at 3.08 Å [NiP₄ tetrahedron, angles 105 to 118°]", "Ni3": "3 P at 2.37 Å, 2 Al at 2.37 Å and 4 La at 3.10 Å", "Al": "4 Ni at 2.37 Å, 4 P at 2.84 Å and 4 La at 3.20 Å", "P1": "4 Ni at 2.37 Å, 4 Al at 2.84 Å and 4 La at 3.20 Å [distorted PNi₄Al₄La₄ cuboctahedron]", "P2": "5 Ni (4 at 2.35 and 1 at 2.37 Å) and 4 La at 3.06 Å"}, "lowest_mixture_of_other_formulas": [{"formula": "LaP", "space_group": "Fm-3m", "share_of_atoms": 0.333, "formation_energy_eV_per_atom": -1.823, "structure_is_from": "the Materials Project"}, {"formula": "LaNi5P3", "space_group": "Cmcm", "share_of_atoms": 0.3, "formation_energy_eV_per_atom": -0.864, "structure_is_from": "the Materials Project"}, {"formula": "Ni5AlP", "space_group": "P4/mmm", "share_of_atoms": 0.233, "formation_energy_eV_per_atom": -0.535, "structure_is_by_analogy": true}, {"formula": "NiAl", "space_group": "Pm-3m", "share_of_atoms": 0.133, "formation_energy_eV_per_atom": -0.676, "structure_is_from": "the Materials Project"}], "energy_above_that_mixture_meV_per_atom": 101}, "structure": {"cell": {"a": 4.021, "c": 9.665}, "sites": [["La", "2g", 0, 0.5, 0.2418], ["Ni", "1a", 0, 0, 0], ["Ni", "1b", 0.5, 0.5, 0], ["Ni", "2g", 0, 0.5, 0.6295], ["Al", "1c", 0.5, 0.5, 0.5], ["P", "1d", 0, 0, 0.5], ["P", "2g", 0, 0.5, 0.8745]], "relaxed_in": "r²SCAN", "before_relaxation": {"source": "a calculated one from the Alexandria database", "space_group": "P-4m2", "cell": {"a": 4.027, "c": 9.74}, "sites": [["La", "2g", 0, 0.5, 0.2413], ["Ni", "1a", 0, 0, 0], ["Ni", "1b", 0.5, 0.5, 0], ["Ni", "2g", 0, 0.5, 0.6307], ["Al", "1c", 0.5, 0.5, 0.5], ["P", "1d", 0, 0, 0.5], ["P", "2g", 0, 0.5, 0.8728]]}}, "notes_on_the_results": {"notes": ["Through its 7 P, La shares faces with 2 La and 4 Ni, edges with 6 La, 5 Ni and 2 Al, and corners with 8 La, 11 Ni and 4 Al. Through their 4 P, Ni1 and Ni2 each share faces with 4 La, edges with 4 Ni, and corners with 8 La and 8 Ni (Ni–P–Ni 118 to 121°). Through its 3 P, Ni3 shares edges with 5 La and 2 Al, and corners with 3 La, 10 Ni (Ni–P–Ni 106 to 121°) and 4 Al. Through its 4 P, Al shares edges with 4 La, 4 Ni and 4 Al, and corners with 8 La, 8 Ni and 4 Al (Al–P–Al 180°).", "The formation energy is relative to double hcp La, ferromagnetic fcc Ni, fcc Al and black P (measured enthalpies usually start from red P or else from white P, which lies higher).", "No lower state came from starting with parallel or opposed spins."]}, "run_times": {"relaxation_and_ground_state": ["The learned potential PET-OMat, first guess at the structure, which DFT may not use (10 atoms): 7 s on 4 vCPUs (Intel Xeon).", "r²SCAN single point, 10 runs: from 9 s (10 atoms, 196 k-points, light settings) to 48 s (20 atoms, 98 k-points, spin-polarised, light settings) on 4 vCPUs (AMD EPYC), summing to 3.3 min.", "r²SCAN single point, 2 runs (20 atoms, spin-polarised, light settings): 19 s (108 k-points) and 30 s (128 k-points) on 16 vCPUs (AMD EPYC).", "r²SCAN relaxation (10 atoms, 256 k-points, 6 steps): 43 s on 4 vCPUs (AMD EPYC).", "r²SCAN relaxation (10 atoms, 576 k-points, 4 steps): 11 s on 16 vCPUs (AMD EPYC).", "r²SCAN single point with band energies (10 atoms, 294 k-points, bands at 148 k-points): 11 s on 16 vCPUs (AMD EPYC).", "Together these used 36 vCPU-minutes."]}}